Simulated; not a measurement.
{"formula": "Tm2S3", "space_group": "Ia-3", "property": "Bader charges", "method": {"name": "r²SCAN, with Bader's analysis of the density", "program": "our DFT code", "known_error": "In our tests on ten compounds of lanthanides with 4f in the core, our DFT code's charge on the lanthanide was 0.03 to 0.08 e higher than VASP's, and no other element's differed by more."}, "notes": ["A Bader charge is not an oxidation state: in a salt it's usually smaller, and in an alloy it also counts how the atoms share the space.", "Our own script averages the atoms' charges, and gives any maximum of the density on a bond between two like atoms of a non-metal or metalloid to those atoms.", "The remaining notes are on the crystal's structure and ground state.", "Tm is calculated as trivalent, with its 4f electrons held in the core, so their moment and levels are left out. Its PAW file is pslibrary's, regenerated with an added f projector that was set by agreement with VASP.", "Tm's empty 4f level may really lie below the conduction band, and narrow the gap.", "The gap in r²SCAN is usually too narrow, unless a real 4f level lies inside it."], "structure": {"cell": {"a": 12.488}, "sites": [["Tm", "8a", 0, 0, 0], ["Tm", "24d", 0.2981, 0, 0.25], ["S", "48e", 0.0892, 0.1434, 0.6335]], "relaxed_in": "r²SCAN", "starting_structure": "a measured one from the Crystallography Open Database"}, "values": {"mean_charges_e": {"Tm": 2.0, "S": -1.34}, "mean_basin_volumes_Å3": {"Tm": 14.8, "S": 30.7}}, "ground_state": {"method": "r²SCAN", "program": "our DFT code", "energy_above_hull_meV_per_atom": 0, "magnetic_order_without_4f_moments": "none"}, "run_times": {"this_property": ["Our DFT code, r²SCAN single point with Bader charges (40 atoms, 4×4×4 k-mesh): 24 s on 16 vCPUs (AMD EPYC)."]}}